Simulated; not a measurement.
{"formula": "SrCaMn2O6", "space_group": "Pmc2_1", "property": "magnetic ordering temperature, exchange couplings and magnons", "method": {"name": "r²SCAN linear response, with a classical Monte Carlo", "program": "The DFT code and UppASD 6.0.2"}, "notes": ["These values belong to the calculated collinear order, which may well not be the real one, and another order would have others.", "The spins are turned slightly, with all the electrons free to relax, and the energy is mapped on E = −Σ J e·e over pairs of unit vectors, so a positive J favours parallel spins.", "The magnons are from linear spin-wave theory without anisotropy.", "The response leaves out the U with which the crystal was relaxed.", "The Curie–Weiss temperature is much rougher than an ordering temperature, and can have the wrong sign where couplings compete.", "A coupling's neighbours are the number of such pairs that an atom of its first site has, on average.", "With the same couplings, quantum spins S would have mean-field and Curie–Weiss temperatures (S + 1)/S times as large as these classical ones.", "The remaining notes are on the crystal's structure and ground state.", "In our tests on oxides, the gap in r²SCAN with a U missed measured ones by 0.5 eV on average, and was about as often too wide as too narrow.", "r²SCAN+U can choose the wrong magnetic order, or give one to a crystal that really has none."], "values": {"neel_temperature_K": 100, "mean_field_temperature_K": 165, "curie_weiss_temperature_K": -248, "model_keeps_the_order": true, "magnon_bandwidth_meV": 32, "fastest_magnon_speed_km_per_s": 10, "slowest_magnon_speed_km_per_s": 6.8, "mean_spins_with_what_they_induce_μB": {"Mn": 2.91}, "chief_couplings": [{"pair": "Mn–Mn", "distance_Å": 3.69, "neighbours": 1, "spins": "opposed", "J_meV": -6.4}, {"pair": "Mn–Mn", "distance_Å": 3.76, "neighbours": 2, "spins": "opposed", "J_meV": -9.6}, {"pair": "Mn–Mn", "distance_Å": 3.77, "neighbours": 2, "spins": "opposed", "J_meV": -8.8}, {"pair": "Mn–Mn", "distance_Å": 3.83, "neighbours": 1, "spins": "opposed", "J_meV": -11.2}, {"pair": "Mn–Mn", "distance_Å": 5.27, "neighbours": 4, "spins": "parallel", "J_meV": -1.4}, {"pair": "Mn–Mn", "distance_Å": 5.31, "neighbours": 2, "spins": "parallel", "J_meV": -1.3}, {"pair": "Mn–Mn", "distance_Å": 5.37, "neighbours": 4, "spins": "parallel", "J_meV": -1.0}]}, "structure": {"cell": {"a": 7.527, "b": 5.333, "c": 5.313}, "sites": [["Sr", "2a", 0, 0.2468, 0], ["Ca", "2b", 0.5, 0.2517, 0.0373], ["Mn", "4c", 0.2546, 0.2489, 0.5149], ["O", "2a", 0, 0.2899, 0.5135], ["O", "2b", 0.5, 0.1909, 0.5048], ["O", "4c", 0.2327, 0.0239, 0.2395], ["O", "4c", 0.2841, 0.4753, 0.7881]], "relaxed_in": "r²SCAN+U (U = 1.7 eV on Mn)", "starting_structure": "a calculated one from the Materials Project"}, "ground_state": {"method": "r²SCAN+U", "program": "dft", "energy_above_hull_meV_per_atom": 40, "magnetic_order": "antiferromagnetic"}, "notes_on_the_results": {"notes": ["In this calculation it is an insulator.", "All of one atom's couplings add up to: Mn +42.6 meV. In such a sum each counts as positive where it favours this order. The model fades them out between 7 and 14 Å, and each sum is of the faded ones, though the chief couplings are given whole. In the model, parallel spins lie 53 meV per spin above this order, with the structure held.", "In the model this order is stable against every small turn, so no spiral, canting or other order lies lower.", "The response is on a k-mesh of 96 points, with a smearing of 0.05 eV.", "For Cr, Mn, Fe and Ni, r²SCAN's couplings are usually too strong (judging by Alaei et al., arXiv:2504.15764). Classical spins order too low, which partly hides that in the temperature."]}, "run_times": {"this_property": ["r²SCAN single point (20 atoms, 72 k-points, spin-polarised, light settings): 13 s on 16 vCPUs (AMD EPYC).", "r²SCAN single point with exchange couplings (20 atoms, 96 k-points, spin-polarised): 6.2 min on 16 vCPUs (Intel Xeon).", "UppASD, classical Heisenberg Monte Carlo temperature scan with the model's ground state and spin waves (4 spins and 404 couplings per cell, supercells of some thousands of spins): 2.4 min on 2 vCPUs (AMD EPYC).", "Together these used 1.8 vCPU-hours."]}}